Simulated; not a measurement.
{"formula": "Ba2Cu3O4F2", "space_group": "I4/mmm", "property": "band gap", "method": {"name": "HSE06, without phonons or spin–orbit coupling", "program": "dft", "known_error": "In our tests on nine magnetic oxides of copper, HSE06's gap was always wider than the measured one, by 1.4 eV on average."}, "notes": ["The least direct gap is taken within one spin.", "Coordinates of k are in the reciprocal axes of the conventional cell.", "The remaining notes are on the crystal's structure and ground state.", "r²SCAN can choose the wrong magnetic order, or give one to a crystal that really has none."], "caution": "The crystal's structure or ground state is in some doubt; see the notes after the results.", "structure": {"cell": {"a": 5.458, "c": 10.837}, "sites": [["Ba", "4e", 0, 0, 0.3186], ["Cu", "2a", 0, 0, 0], ["Cu", "4c", 0, 0.5, 0], ["O", "8h", 0.2477, 0.2477, 0], ["F", "4d", 0, 0.5, 0.25]], "relaxed_in": "r²SCAN", "starting_structure": "a calculated one from the Open Quantum Materials Database"}, "values": {"band_gap_eV": 2.49, "gap_type": "indirect", "valence_top_at": "zone-boundary point k = (0, 0, 1)", "conduction_bottom_at": "zone-boundary point k = (0.5, 0.5, 0.5)", "least_direct_gap_eV": 3.51, "least_direct_gap_at": "zone-boundary point k = (0.5, 0, 0.5)", "sizes_of_the_largest_moments_within_atomic_spheres_μB": {"Cu": 0.69}}, "ground_state": {"method": "r²SCAN", "program": "dft", "energy_above_hull_meV_per_atom": 39, "band_gap_eV": 0.21, "magnetic_order": "ferrimagnetic", "kind_of_order_is_decided_in_this_method": false}, "notes_on_the_results": {"notes": ["Both edges belong to the majority spin.", "The remaining notes are on the crystal's structure and ground state.", "The magnetic order is undecided, since the lowest states are too close to rank with confidence."]}, "run_times": {"this_property": ["HSE06 single point with band energies (11 atoms, 48 k-points, bands at 4 k-points, spin-polarised): 43 s on 16 vCPUs (AMD EPYC)."]}}